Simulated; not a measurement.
{"formula": "NbCoRh", "space_group": "Cmcm", "property": "electric field gradients and quadrupole couplings", "method": {"name": "r²SCAN", "program": "dft", "known_error": "In our tests on 74 crystals, none a known magnet or with a U, 83 quadrupole couplings lay typically 10% from the measured ones, but small ones can be far off, and in four salts with nearly degenerate d orbitals Fe's Mössbauer splittings were mostly 1.6 to 3 times too large."}, "notes": ["The gradients are for atoms at rest. Vzz is the tensor's principal value of largest size. A coupling is the size of eQVzz/h, for the isotope's tabulated quadrupole moment Q (Stone, IAEA, INDC(NDS)-0833, 2021).", "The gradients are those of the magnetic state, whose order, uneven filling of the orbitals or slight distortion can give a site a gradient or an asymmetry that the structure's symmetry forbids. Where it makes a site's atoms differ, the largest is given. An NQR line leaves out the hyperfine field of that order, which would split it.", "The remaining notes are on the crystal's structure and ground state.", "r²SCAN puts the magnetic metals Cr, Fe and Co too low in energy beside many of their compounds, so one that has been made can seem unstable, most of all where that element is among its competing phases.", "r²SCAN can give a metal moments that are too large, or that the real one lacks, and can choose the wrong order."], "caution": "Some of these results are doubtful; see the notes after them.", "structure": {"cell": {"a": 3.741, "b": 11.636, "c": 3.835}, "sites": [["Nb", "4c", 0, 0.103, 0.25], ["Co", "4c", 0, 0.7508, 0.25], ["Rh", "4c", 0, 0.4127, 0.25]], "relaxed_in": "r²SCAN", "starting_structure": "a calculated one from the Alexandria database"}, "values": {"sites": {"Nb": {"Vzz_1e21_V_per_m2": -2.3, "asymmetry": 0.43, "Vzz_axis": "at 49° to its shortest bond (to Co)", "isotope": "93Nb", "quadrupole_coupling_size_MHz": 17.8, "highest_NQR_line_MHz": 2.92}, "Co": {"Vzz_1e21_V_per_m2": -0.58, "asymmetry": 0.7, "isotope": "59Co", "quadrupole_coupling_size_MHz": 5.9, "highest_NQR_line_MHz": 1.2}, "Rh": {"Vzz_1e21_V_per_m2": -6.23, "asymmetry": 0.51}}}, "ground_state": {"method": "r²SCAN", "program": "dft", "energy_above_hull_meV_per_atom": 75, "magnetic_order": "antiferromagnetic"}, "notes_on_the_results": {"notes": ["By Löwdin's projections, Nb's d orbitals hold 4.28 electrons, and dxy + dx²−y² − (dxz + dyz)/2 − dz² is +0.05, with z along the axis of Vzz. These counts move charge from anions to cations, so they compare only between sites with like neighbours, and to about 0.03 electron. A positive imbalance makes Vzz more positive, but uneven p orbitals, which aren't counted, often outweigh it.", "At Co and Rh, a coarser mesh of k-points may change the gradient by up to a quarter, or by 0.04 × 10²¹ V/m² where it is small.", "The remaining notes are on the crystal's structure and ground state.", "In its magnetic order, a distortion shifts atoms by up to 0.02 Å, which is averaged out in the structure that is given."]}, "run_times": {"this_property": ["r²SCAN single point with electric field gradients, 2 runs (12 atoms, spin-polarised): 34 s (528 k-points) and 1.9 min (1,120 k-points) on 16 vCPUs.", "r²SCAN single point (12 atoms, 640 k-points, spin-polarised): 71 s on 16 vCPUs (AMD EPYC).", "Together these used 58 vCPU-minutes."]}}